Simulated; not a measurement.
{"formula": "CrIrGa2", "space_group": "Fm-3m", "property": "plasma frequency and Fermi velocity", "method": {"name": "r²SCAN", "program": "The DFT code and BoltzTraP2 26.3.1", "known_error": "In our tests on 28 metals, its plasma frequencies missed the measured ones by 13% in the median and were mostly too high, most of all in the magnets Fe and FeSn, at 1.7 and 2.6 times the measured."}, "notes": ["BoltzTraP2 interpolated the bands from 286 irreducible k-points. The sums over the Fermi surface are at 300 K, without spin–orbit coupling. The plasma frequency is Drude's, unscreened. All electrons are taken to have one mean free path λ, which isn't calculated. Correlations that make electrons heavier are left out.", "These are the figures of the magnetic order that is given, and can change much with that order.", "The remaining notes are on the crystal's structure and ground state.", "r²SCAN puts the magnetic metals Cr, Fe and Co too low in energy beside many of their compounds, so one that has been made can seem unstable, most of all where that element is among its competing phases.", "r²SCAN can give a metal moments that are too large, or that the real one lacks, and can choose the wrong order."], "structure": {"cell": {"a": 6.081}, "sites": [["Cr", "4a", 0, 0, 0], ["Ir", "4b", 0.5, 0.5, 0.5], ["Ga", "8c", 0.25, 0.25, 0.25]], "relaxed_in": "r²SCAN", "starting_structure": "a calculated one from the Alexandria database"}, "values": {"plasma_frequency_eV": 4.22, "rms_fermi_velocity_1e5_m_per_s": 4.79, "resistivity_times_mean_free_path_1e-16_ohm_m2": 17.2, "spin_polarisation_of_current_percent": 18}, "ground_state": {"method": "r²SCAN", "program": "dft", "energy_above_hull_meV_per_atom": 34, "magnetic_order": "ferromagnetic"}, "notes_on_the_results": {"notes": ["The mean plasma frequency is 3.24 eV for the majority spin and 2.71 eV for the minority spin, which add in squares. In these sums the two spins have 0.36 and 0.06 states per eV and atom, with root-mean-square velocities of 3.97 and 8.19 × 10⁵ m/s. With one relaxation time, the current's spin polarisation is 18%, in favour of the majority spin."]}, "run_times": {"this_property": ["r²SCAN single point with band energies, 5 runs (4 atoms, 16×16×16 k-mesh, spin-polarised): from 19 s (bands at 56 k-points) to 29 s (bands at 286 k-points) on 4 vCPUs (Intel Xeon), summing to 1.9 min.", "BoltzTraP2, band interpolation and Boltzmann transport, 3 runs (4 atoms, 8 bands): from 11 s (120 irreducible k-points) to 15 s (56 irreducible k-points) on 4 vCPUs (AMD EPYC), summing to 40 s.", "Together these used 10 vCPU-minutes."]}}